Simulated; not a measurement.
{"material": "amorphous Ti₀.₉B₀.₁O₁.₉₅ on GaN", "family": "amorphous insulators on GaN and silicon carbide", "design": {"channel": "GaN", "host": "Ti", "guest": "B", "share": 0.1, "nitrogen": 0}, "what": "band alignment of amorphous Ti₀.₉B₀.₁O₁.₉₅ on GaN(0001)", "method": "The line-up is the mean of 10 stacks in r²SCAN, and the insulator's edges are the median of 6 vibrating cells in dielectric-dependent PBE0. All were quenched with the learned potential PET-MAD. The channel's edges are HSE06's, with spin–orbit coupling. The code is our DFT code, but for the channel's lattice and spin–orbit shift and the permittivity, which are VASP's. The interfaces are abrupt, with no interlayer. A stack has a gap if r²SCAN gives it over 0.3 eV at its one k-point. The others are averaged in, and the barriers are unsound if they are the majority. VASP is version 6.6.1, in our patched build r9 for the channel, and our patched build r10 for the permittivity. Stacks and cells of the glass are tested by their structures, with limits of our own, and those that fail are left out of the means. A stack fails if no chain of bonds leads through its insulator, if it holds a molecule of N₂, or if it partly crystallised. A cell of the glass fails for either of the last two reasons, and also counts as partly crystallised if neighbouring cations' bond-order vectors q₆ overlap by over 0.5 on average. One with a bond between two anions is also run in r²SCAN on 2×2×2 k-points, and fails unless it has a gap of at least 0.5 eV there. Any that fail several tests are counted under only one. The method's own check against measurements was made without these tests. In 4 of the 6 cells of the glass that count, the conduction edge passes over a different number of empty levels in the snapshot than at rest, so its shift with the vibrations is partly a change of level. PET-MAD gives forces in two ways, as the gradient of its energy and by a quicker direct prediction, which needn't agree with it. The glass alone was quenched with the gradient. The stacks, and the glasses in the method's own check against measurements, were quenched with the direct forces. On average, the middles of the stacks' films are 105% as dense as the glass. The optical permittivity is from r²SCAN in VASP.", "check_against_measurements": {"summary": "Barriers for holes were compared with 18 photoemission values from three groups, mostly of simple oxides on GaN. A change of insulator within one group's values was 0.63 eV off, against 1.03 eV for predicting no change, but among the metal oxides alone it was hardly better than predicting no change. Barriers for electrons failed the same check (1.6 eV off, no better than no change), and oxynitrides, the interface's own dipole and the other properties are unchecked.", "properties": {"barrier for holes": {"bar": "missed, with an error in a change of 0.63 eV, where 0.5 was allowed and predicting no change gives 1.03", "least_change_taken_as_resolved": "0.65 eV"}}, "failed": {"barrier for electrons": "an error in a change of 1.63 eV, against a bar of 0.50 and 1.60 for predicting no change"}}, "known_limit": "Against 12 measured cases on GaN and SiC, ten of this method's conduction edges were within about 0.8 eV, as often high as low. MgO's was about 3 eV too low, and that of an oxide of Al and Ti 1.5 eV too high. So a change in the barrier for electrons between insulators was no better than predicting none.", "caveats": ["By our own rule, a cell is partly crystallised if its cations' strongest Bragg peak is over half a perfect crystal's. Glassy ones have 0.15 to 0.4 of it, and some lie between.", "The hybrid's gaps of these glasses can miss those of real films by about 2 eV either way. Silica's is 9.9 eV against a measured 8.9 (Afanas'ev and Stesmans, 2000), and MgO's barriers on GaN are 2.3 eV for holes and 0.1 for electrons, against a measured 1.2 and 2.8 (Supardan and colleagues, 2019)."], "against_photoemission": "This very pair wasn't compared. In the check's TiO₂ on GaN, the insulator's conduction edge over the channel's valence edge is 0.53 eV above one group's measured value, and the barrier for holes is 0.34 eV above one group's measured value. This design may miss by another amount.", "percent_of_stacks_with_a_gap": 100.0, "channel_gap_ev": 3.154, "values": {"electron_barrier_ev": 0.773, "hole_barrier_ev": 1.252, "insulator_gap_ev": 5.179, "density_g_cm3": 2.812, "optical_permittivity": 3.91}, "standard_errors_of_sampling": {"electron_barrier_ev": 0.081, "hole_barrier_ev": 0.101, "insulator_gap_ev": 0.127, "density_g_cm3": 0.054, "optical_permittivity": 0.075}, "tests_of_the_structures": {"stacks": {"calculated": 10, "passed": 10}, "cells_of_the_glass": {"calculated": 6, "passed": 6}}, "definitions": "The barrier for holes is the channel's valence edge less the insulator's, and that for electrons is the insulator's conduction edge less the channel's. By our own rule, the glass's valence edge passes over one filled level for every 20 anions, which in oxides usually puts it 0.2 to 0.7 eV under the highest, and with nitrogen can put it further. Its conduction edge passes over up to as many empty levels that are spread over fewer than ten atoms.", "run_times": ["r²SCAN and HSE06 on the channel's crystal in our DFT code (4 atoms): 11 s on 16 vCPUs (Intel Xeon).", "melt and quench of the insulator on the channel with PET-MAD, 10 runs (289 atoms): 703 to 2,804 s each on 16 vCPUs (AMD EPYC, Intel Xeon).", "r²SCAN relaxation of the stack in our DFT code, 10 runs (379 atoms): 392 to 1,318 s each on 16 vCPUs (AMD EPYC, Intel Xeon).", "melt, quench and vibrations of the glass with PET-MAD, on its energy's gradient, 6 runs (106 atoms): 3,892 to 4,094 s each on 4 vCPUs (AMD EPYC).", "r²SCAN relaxation of the glass in our DFT code, 6 runs (106 atoms): 137 to 436 s each on 16 vCPUs (AMD EPYC, Intel Xeon).", "levels of the glass in our DFT code, once with HSE06 and twice with dielectric-dependent PBE0, 6 runs (106 atoms): 332 to 733 s each on 16 vCPUs (AMD EPYC, Intel Xeon)."]}